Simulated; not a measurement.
{"formula": "Pd3Sn2Ge", "space_group": "P2_1/m", "property": "optical response and colour of a metal", "method": {"name": "r²SCAN", "program": "dft", "known_error": "In our tests on 21 metals, its reflectance near 633 nm missed the measured one by 4 percentage points in the median, but by 19 to 28 in copper, TiN and AuAl₂, and in an earlier test by 38 in VN."}, "notes": ["The spectrum is that of independent particles, without local fields or spin–orbit coupling. The free electrons' damping isn't calculated, but taken as 0.1 eV. The transitions between bands are smeared by 0.1 eV, and their lifetimes, which would smooth peaks and dips, are left out.", "A reflectance is a flat surface's at normal incidence, and the colour is that of its mirror reflection in daylight. They and ε are means over polarisations. The film is free-standing and has that mean ε, and the sunlight is AM1.5G. The sphere is far smaller than the wavelength, and a value for a range is a mean over photon energy.", "The lowest plasmon is taken as the first energy at which ε₁ rises through zero with an ε₂ under 2, or under 5 if that zero is sharp. The strongest peak of energy loss can lie far higher. Over 8 eV ε₁ often grazes zero, so the plasmon can be many eV wide, and another zero could have counted. Its energy hasn't been tested against measurement."], "values": {"unscreened_plasma_energy_of_free_electrons_eV": 4.77, "least_unscreened_plasma_energy_over_polarisations_eV": 3.31, "polarisation_of_plasmon_and_onset": "in the direction in which the crystal conducts best", "lowest_plasmon_eV": 15.38, "interband_onset_eV": null, "reflectance_percent": {"450 nm": 59, "550 nm": 65, "633 nm": 65, "650 nm": 65}, "permittivity_at_633_nm": {"ε1": -8.9, "ε2": 26}, "interband_ε2": {"0.5 eV": 73, "0.75 eV": 57, "1 eV": 41, "1.25 eV": 35, "1.5 eV": 30, "2 eV": 25, "3 eV": 12, "5 eV": 7.7}, "plasmonic_quality_−ε1/ε2_at_633_nm": 0.34, "colour_CIELAB": {"L*": 84, "a*": -1, "b*": 5, "C*": 5}, "sunlight_absorbed_by_an_opaque_piece_percent": 34, "daylight_through_a_10_nm_film_percent": 20, "width_of_hyperbolic_range_eV": 0.0, "absorption_of_a_small_sphere_in_water_um2_per_um3": {"400 to 700 nm": 16, "700 to 1350 nm": 3.9}, "mean_interband_ε2_from_800_to_2500_nm": 45}, "structure": {"cell": {"a": 6.422, "b": 3.59, "c": 9.811, "beta": 102.46}, "sites": [["Pd", "2e", 0.0844, 0.25, 0.1929], ["Pd", "2e", 0.2779, 0.25, 0.8199], ["Pd", "2e", 0.2938, 0.25, 0.5022], ["Sn", "2e", 0.5115, 0.25, 0.2985], ["Sn", "2e", 0.7299, 0.25, 0.9657], ["Ge", "2e", 0.9617, 0.25, 0.6183]], "relaxed_in": "r²SCAN", "starting_structure": "a calculated one from the Alexandria database"}, "ground_state": {"method": "r²SCAN", "program": "dft", "energy_above_hull_meV_per_atom": 63, "magnetic_order": "none"}, "notes_on_the_results": {"notes": ["The free electrons' plasma energy is 4.77 eV (5.8 nearly perpendicular to the ab plane, 4.8 along b and 3.3 at 9° from a). The plasmon is given for light polarised in the direction in which the crystal conducts best. With the transitions between bands, the lowest plasmon lies at 15.38 eV, where that polarisation's ε₁ rises through zero and ε₂, with the free electrons' part, is 1.1.", "For light polarised in the direction in which the crystal conducts best, the ε₂ of the transitions between bands is already over 1 at 0.3 eV, the lowest energy that is looked at, so no onset is given. A clear window, in which it stays under 1 just above the plasmon, is looked for only where the plasmon lies under 5 eV.", "At 633 nm, depending on the polarisation, the reflectance runs from 63 to 71%, a contrast of 8 points.", "The absorption of a small sphere of it in water has no strong, clear peak between 0.5 and 5 eV, but rises to 69 μm² per μm³ by 5 eV. The sphere's plasmon needs ε₁ near −3.5 and a small ε₂.", "From 0.56 eV to 1.91 eV, ε₁ is negative for one polarisation and positive for another. But to count as hyperbolic it has to be larger in size than ε₂ in both, and no such range is 0.05 eV wide. Within that stretch it comes nearest at 1.14 eV, where ε is −28 + 32i at 23° from c and 9.3 + 35i at 11° from a."]}, "run_times": {"this_property": ["r²SCAN single point with independent-particle optics (12 atoms, 294 k-points, 147-point k-mesh for the optics, 193 bands, k·p interpolation between the k-points): 1.9 min on 16 vCPUs (Intel Xeon)."]}}